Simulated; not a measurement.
{"material": "PdBi₂ on AlGaN₂(0001)", "family": "contacts to nitride semiconductors", "design": {"semiconductor": "AlGaN2", "face": "(0001)", "contact": "PdBi2"}, "name": "PdBi₂ on AlGaN₂(0001)", "semiconductor": "AlGaN2", "semiconductor_face": "(0001)", "contact": "PdBi2", "contact_structure": "relaxed from COD 9012855", "contact_space_group": "C2/m", "spin": "none, so any magnetic order is left out", "terminating_element": null, "segregated_element": null, "method": "Periodic cells of alternating semiconductor and contact, each with two interfaces and its own orientation of the contact, which takes the strain. The learned potential PET-MAD chose each cell's endings and arrangement. Our DFT code then relaxed all but the semiconductor's middle in r²SCAN (PAW, 480 eV). A barrier joins r²SCAN's Fermi level to the bulk's HSE06 band edges through the electrostatic potential in that middle, with spin–orbit coupling in the valence edge. It is the named face's, and the interface energy is the mean of that face's and the opposite one's. The interface energy is against the bulk semiconductor and the strained contact, whose strain energy is the learned potential's, at the chemical potentials given, which are in the middle of any range that is left free, and against the pure element for any added atoms. That with no reservoir has each cell at the potentials that favour it least, of those that the two crystals allow with the difference between the two mixed elements held as given. A relaxation has settled once its forces are under 0.12 eV/Å and the next step promises under 0.03 eV, or once they are under 0.35 eV/Å and two steps have gained under 0.03 eV.", "check_against_measurements": {"summary": "This method failed its comparison with measurements on such contacts. Against published electron barriers of 13 contacts on GaN and AlN, it was 1.16 eV off (root mean square), though studies of n-type and p-type layers differ by more than that among themselves. Within one study, the difference between two contacts was 1.00 eV off, which is worse than the 0.42 eV of predicting none. AlGaN₂, BN, most compounds and interface energies are unchecked. That comparison came before the search was made to favour stoichiometric faces, and a rerun of most of its cases was still worse than predicting none. The calculated gaps of GaN and AlN are 3.15 and 5.61 eV, against a measured 3.43 (Liu et al., MRS Proceedings) and 6.02 (Physical Review B 82, 075208, 2010). So these values are this method's, and aren't known to be a real contact's.", "properties": {}}, "notes": ["across this face the ordered alloy is a stack of pure planes, and each face is tried with only three of its four endings, so which parent compound's layer the contact meets, and a surplus of up to a plane, needn't be a preference", "on this polar face the barrier is rough, as the potential's slope in the semiconductor's middle is followed in a straight line to the face", "every interface is clean and at 0 K; the search lets the outer 3 to 4 Å of each crystal mix, which for a reactive metal can take up most or all of the contact, as that may be only 11 Å thick", "the search is short and can miss the lowest arrangement, and the barriers have no image lowering or band bending", "the k-mesh is shifted to leave out the zone's centre, so states at a band's very edge aren't sampled; a negative barrier means that the Fermi level lies in the band, and its size is rough", "VASP supplied the band edges' small steps from the k-mesh to the true extrema, and the spin–orbit shift", "the two mixed elements' chemical potentials differ as the energies of formation of AlN and GaN do, or as nearly as the contact allows", "in choosing the cells, any more or less N than a stoichiometric face has was priced at whichever end of the semiconductor's range of chemical potentials favours it least", "AlGaN₂ is an ordered crystal, which stands for the alloy with equal parts", "the search could add or remove outer atoms, so the element that meets the contact needn't be the one that usually ends this face"], "electron_barrier_eV": 1.3, "hole_barrier_eV": 2.88, "hse06_band_gap_eV": 4.18, "interface_energy_J_per_m2": 1.64, "interface_energy_with_no_reservoir_J_per_m2": 1.72, "values_are": "means over the cells", "cells_without_a_result": 0, "barrier_standard_error_eV": 0.23, "barrier_standard_error_is": "from these cells' scatter", "chemical_potentials_against_the_elements_eV": {"Al": -2.6, "Ga": -0.65, "N": -0.65, "Pd": -0.3, "Bi": -0.15}, "cells": [{"contact_face": "(100)", "contact_strains_percent": [-2.5, -4.7], "area_angstrom2": 68.5, "formula": "Al32Bi31Ga40N72Pd18", "electron_barrier_eV": 1.53, "hole_barrier_eV": 2.65, "interface_energy_J_per_m2": 1.57, "rough_electron_barrier_at_the_opposite_face_eV": 2.65, "k_mesh": [6, 2, 1], "largest_force_eV_per_angstrom": 0.089, "relaxation_settled": true, "thickest_mixed_layer_angstrom": 0.0, "contact_atoms": 49, "contact_atoms_over_3.6_angstrom_from_the_semiconductors": 36, "structure_from_the_learned_potential": {"lattice_angstrom": [[0.0, 5.448, 0.0], [-12.582, 0.0, 0.0], [-4.412, -1.583, 41.233]], "species": ["Bi", "Bi", "Bi", "Pd", "Pd", "Bi", "Bi", "Bi", "Bi", "Pd", "Pd", "N", "N", "N", "N", "N", "N", "N", "N", "Ga", "Ga", "Ga", "Ga", "Ga", "Ga", "Ga", "Ga", "N", "N", "N", "N", "N", "N", "N", "N", "Al", "Al", "Al", "Al", "Al", "Al", "Al", "Al", "N", "N", "N", "N", "N", "N", "N", "N", "Ga", "Ga", "Ga", "Ga", "Ga", "Ga", "Ga", "Ga", "N", "N", "N", "N", "N", "N", "N", "N", "Al", "Al", "Al", "Al", "Al", "Al", "Al", "Al", "N", "N", "N", "N", "N", "N", "N", "N", "Ga", "Ga", "Ga", "Ga", "Ga", "Ga", "Ga", "Ga", "N", "N", "N", "N", "N", "N", "N", "N", "Al", "Al", "Al", "Al", "Al", "Al", "Al", "Al", "N", "N", "N", "N", "N", "N", "N", "N", "Ga", "Ga", "Ga", "Ga", "Ga", "Ga", "Ga", "Ga", "N", "N", "N", "N", "N", "N", "N", "N", "Al", "Al", "Al", "Al", "Al", "Al", "Al", "Al", "N", "N", "N", "N", "N", "N", "N", "N", "Ga", "Ga", "Ga", "Ga", "Ga", "Ga", "Ga", "Ga", "Pd", "Pd", "Bi", "Bi", "Bi", "Bi", "Bi", "Bi", "Pd", "Pd", "Pd", "Pd", "Pd", "Pd", "Bi", "Bi", "Bi", "Bi", "Bi", "Bi", "Bi", "Bi", "Bi", "Bi", "Bi", "Bi", "Pd", "Pd", "Pd", "Pd", "Pd", "Pd", "Bi", "Bi", "Bi", "Bi", "Bi", "Bi"], "cartesian_positions_angstrom": [[-10.461, 5.454, -15.002], [-5.275, 5.461, -14.995], [-1.572, 5.132, -14.788], [-12.23, 0.108, -12.779], [-3.496, 0.111, -12.782], [-1.571, 2.339, -12.734], [-7.863, 2.598, -12.727], [-4.719, 2.845, -12.684], [-11.003, 2.842, -12.682], [-9.321, 0.001, -12.577], [-6.414, 5.444, -12.576], [-12.563, 0.003, -10.573], [-3.166, 0.003, -10.574], [-1.574, 2.693, -10.508], [-7.865, 2.716, -10.489], [-11.006, 2.734, -10.456], [-4.724, 2.734, -10.457], [-9.421, 5.443, -10.452], [-6.309, 5.442, -10.453], [-1.573, 4.566, -9.969], [-11.015, 4.575, -9.854], [-4.713, 4.575, -9.855], [-3.152, 1.778, -9.852], [0.004, 1.778, -9.851], [-7.864, 4.542, -9.839], [-6.298, 1.793, -9.832], [-9.431, 1.793, -9.832], [-1.573, 4.539, -7.951], [0.001, 1.814, -7.899], [-3.146, 1.814, -7.899], [-11.014, 4.541, -7.886], [-4.714, 4.541, -7.887], [-6.292, 1.818, -7.878], [-9.436, 1.818, -7.878], [-7.864, 4.531, -7.869], [-1.573, 2.734, -7.342], [-0.011, 5.441, -7.331], [-3.135, 5.441, -7.331], [-9.438, 5.443, -7.311], [-6.289, 5.443, -7.312], [-4.716, 2.727, -7.317], [-11.012, 2.728, -7.316], [-7.864, 2.724, -7.299], [-9.44, -0.0, -5.419], [-11.013, 2.724, -5.425], [-6.29, 5.448, -5.419], [-7.865, 2.722, -5.412], [-3.141, 5.448, -5.434], [-4.716, 2.724, -5.425], [-0.007, -0.0, -5.434], [-1.574, 2.728, -5.442], [-11.015, 4.541, -4.762], [-12.587, 1.816, -4.766], [-7.864, 4.542, -4.758], [-9.44, 1.816, -4.757], [-4.714, 4.541, -4.762], [-6.288, 1.816, -4.758], [-1.574, 4.539, -4.762], [-3.142, 1.816, -4.766], [-11.009, 4.54, -2.798], [-12.582, 1.816, -2.798], [-7.864, 4.54, -2.798], [-9.436, 1.816, -2.798], [-4.718, 4.54, -2.798], [-6.291, 1.816, -2.798], [-1.573, 4.54, -2.798], [-3.145, 1.816, -2.798], [-9.436, 0.0, -2.226], [-11.009, 2.724, -2.226], [-6.291, 5.448, -2.226], [-7.864, 2.724, -2.226], [-3.145, 5.448, -2.226], [-4.718, 2.724, -2.226], [0.0, 0.0, -2.226], [-1.573, 2.724, -2.226], [-9.436, 0.0, -0.334], [-11.009, 2.724, -0.334], [-6.291, 5.448, -0.334], [-7.864, 2.724, -0.334], [-3.145, 5.448, -0.334], [-4.718, 2.724, -0.334], [0.0, 0.0, -0.334], [-1.573, 2.724, -0.334], [-11.009, 4.54, 0.334], [-12.582, 1.816, 0.334], [-7.864, 4.54, 0.334], [-9.436, 1.816, 0.334], [-4.718, 4.54, 0.334], [-6.291, 1.816, 0.334], [-1.573, 4.54, 0.334], [-3.145, 1.816, 0.334], [-11.009, 4.54, 2.3], [-12.582, 1.816, 2.3], [-7.864, 4.54, 2.3], [-9.436, 1.816, 2.3], [-4.718, 4.54, 2.3], [-6.291, 1.816, 2.3], [-1.573, 4.54, 2.3], [-3.145, 1.816, 2.3], [-9.436, 0.0, 2.872], [-11.009, 2.724, 2.872], [-6.291, 5.448, 2.872], [-7.864, 2.724, 2.872], [-3.145, 5.448, 2.872], [-4.718, 2.724, 2.872], [0.0, 0.0, 2.872], [-1.573, 2.724, 2.872], [-9.442, 0.0, 4.782], [-11.005, 2.729, 4.777], [-6.291, 5.449, 4.774], [-7.872, 2.723, 4.776], [-3.148, 5.445, 4.764], [-4.722, 2.728, 4.77], [0.005, -0.001, 4.774], [-1.569, 2.728, 4.782], [-11.011, 4.539, 5.44], [-12.57, 1.813, 5.416], [-7.865, 4.541, 5.418], [-9.442, 1.815, 5.433], [-4.716, 4.543, 5.421], [-6.295, 1.82, 5.414], [-1.573, 4.555, 5.419], [-3.151, 1.81, 5.403], [-12.562, 1.809, 7.393], [-3.15, 1.803, 7.37], [-6.295, 1.828, 7.389], [-1.573, 4.565, 7.401], [-4.713, 4.544, 7.403], [-7.86, 4.536, 7.397], [-9.45, 1.807, 7.427], [-11.011, 4.535, 7.442], [-1.571, 2.724, 7.852], [-4.707, 2.722, 7.925], [-6.29, 0.013, 7.93], [-7.873, 2.72, 7.942], [-3.154, 0.007, 7.976], [-0.001, 0.01, 7.983], [-11.017, 2.721, 7.993], [-9.421, -0.014, 7.967], [-1.57, 2.726, 9.703], [-4.675, 2.714, 9.829], [-6.29, 0.049, 9.826], [-7.904, 2.701, 9.857], [-3.174, 0.005, 9.942], [-0.008, 0.022, 9.936], [-11.035, 2.726, 9.957], [-9.387, 5.406, 9.891], [-10.994, 4.562, 10.564], [-6.277, 1.863, 10.495], [-3.087, 1.859, 10.522], [-4.776, 4.514, 10.529], [-1.589, 4.487, 10.498], [-9.452, 1.78, 10.531], [-7.782, 4.501, 10.548], [-0.086, 1.865, 10.574], [-6.237, 3.536, 12.488], [-1.664, 2.874, 12.512], [-10.24, 0.503, 13.107], [-6.071, 0.72, 13.343], [-1.751, 0.287, 13.386], [-12.055, 3.206, 14.208], [-3.934, 3.312, 14.135], [-8.388, 3.326, 14.246], [-12.22, 0.431, 15.239], [-8.204, 0.463, 15.24], [-3.917, 0.462, 15.243], [-1.756, 2.303, 15.8], [-6.096, 2.322, 15.81], [-10.22, 2.221, 16.141], [-10.213, 4.903, 17.023], [-6.074, 4.936, 16.856], [-1.771, 4.919, 16.854], [-8.038, 2.137, 17.855], [-3.923, 2.127, 17.676], [-12.398, 2.113, 17.857], [-8.172, 4.978, 19.885], [-3.832, 5.005, 19.839], [-12.264, 4.978, 19.965], [-5.98, 2.171, 20.787], [-1.799, 2.192, 20.84], [-10.209, 2.2, 20.874], [-5.99, 4.833, 21.694], [-1.781, 4.806, 21.876], [-10.205, 4.813, 21.923], [-8.078, 1.14, 22.472], [-3.898, 1.126, 22.454], [-12.299, 1.203, 22.515], [-8.025, 3.765, 23.345], [-3.947, 3.757, 23.322], [-12.299, 3.831, 23.556], [-5.983, 0.828, 24.405], [-1.844, 1.027, 24.431], [-10.151, 1.026, 24.436]]}, "structure_relaxed_in_r2scan": {"lattice_angstrom": [[0.0, 5.448, 0.0], [-12.582, 0.0, 0.0], [-4.444, -1.695, 41.23]], "species": ["Bi", "Bi", "Bi", "Pd", "Pd", "Bi", "Bi", "Bi", "Bi", "Pd", "Pd", "N", "N", "N", "N", "N", "N", "N", "N", "Ga", "Ga", "Ga", "Ga", "Ga", "Ga", "Ga", "Ga", "N", "N", "N", "N", "N", "N", "N", "N", "Al", "Al", "Al", "Al", "Al", "Al", "Al", "Al", "N", "N", "N", "N", "N", "N", "N", "N", "Ga", "Ga", "Ga", "Ga", "Ga", "Ga", "Ga", "Ga", "N", "N", "N", "N", "N", "N", "N", "N", "Al", "Al", "Al", "Al", "Al", "Al", "Al", "Al", "N", "N", "N", "N", "N", "N", "N", "N", "Ga", "Ga", "Ga", "Ga", "Ga", "Ga", "Ga", "Ga", "N", "N", "N", "N", "N", "N", "N", "N", "Al", "Al", "Al", "Al", "Al", "Al", "Al", "Al", "N", "N", "N", "N", "N", "N", "N", "N", "Ga", "Ga", "Ga", "Ga", "Ga", "Ga", "Ga", "Ga", "N", "N", "N", "N", "N", "N", "N", "N", "Al", "Al", "Al", "Al", "Al", "Al", "Al", "Al", "N", "N", "N", "N", "N", "N", "N", "N", "Ga", "Ga", "Ga", "Ga", "Ga", "Ga", "Ga", "Ga", "Pd", "Pd", "Bi", "Bi", "Bi", "Bi", "Bi", "Bi", "Pd", "Pd", "Pd", "Pd", "Pd", "Pd", "Bi", "Bi", "Bi", "Bi", "Bi", "Bi", "Bi", "Bi", "Bi", "Bi", "Bi", "Bi", "Pd", "Pd", "Pd", "Pd", "Pd", "Pd", "Bi", "Bi", "Bi", "Bi", "Bi", "Bi"], "cartesian_positions_angstrom": [[-10.474, 5.481, -14.949], [-5.259, 5.497, -14.941], [-1.584, 5.304, -14.825], [-12.29, 0.079, -12.758], [-3.454, 0.087, -12.755], [-1.57, 2.527, -12.75], [-7.86, 2.594, -12.714], [-4.721, 2.812, -12.69], [-11.005, 2.802, -12.693], [-9.333, 0.004, -12.551], [-6.409, 5.445, -12.551], [-12.565, 0.005, -10.549], [-3.163, 0.005, -10.549], [-1.573, 2.706, -10.508], [-7.863, 2.717, -10.472], [-11.006, 2.732, -10.46], [-4.721, 2.733, -10.457], [-9.424, 5.448, -10.422], [-6.304, 5.447, -10.419], [-1.573, 4.57, -9.958], [-11.018, 4.572, -9.862], [-4.71, 4.572, -9.859], [-3.147, 1.783, -9.859], [0.002, 1.783, -9.86], [-7.864, 4.545, -9.84], [-6.294, 1.798, -9.826], [-9.433, 1.799, -9.826], [-1.573, 4.54, -7.933], [-0.0, 1.814, -7.892], [-3.145, 1.815, -7.892], [-11.014, 4.54, -7.877], [-4.712, 4.539, -7.876], [-6.292, 1.82, -7.862], [-9.436, 1.819, -7.863], [-7.864, 4.529, -7.857], [-1.572, 2.734, -7.341], [-0.009, 5.442, -7.333], [-3.137, 5.442, -7.332], [-9.439, 5.441, -7.315], [-6.288, 5.442, -7.315], [-4.714, 2.727, -7.316], [-11.013, 2.728, -7.316], [-7.864, 2.725, -7.296], [-9.439, -0.001, -5.414], [-11.013, 2.723, -5.417], [-6.289, 5.447, -5.414], [-7.864, 2.72, -5.403], [-3.141, 5.448, -5.427], [-4.714, 2.723, -5.416], [-0.005, 0.0, -5.427], [-1.573, 2.727, -5.433], [-11.014, 4.54, -4.767], [-12.586, 1.815, -4.769], [-7.864, 4.541, -4.763], [-9.44, 1.814, -4.762], [-4.714, 4.541, -4.767], [-6.287, 1.814, -4.762], [-1.573, 4.539, -4.767], [-3.141, 1.815, -4.769], [-11.009, 4.54, -2.798], [-12.582, 1.816, -2.798], [-7.864, 4.54, -2.798], [-9.436, 1.816, -2.798], [-4.718, 4.54, -2.798], [-6.291, 1.816, -2.798], [-1.573, 4.54, -2.798], [-3.145, 1.816, -2.798], [-9.436, 0.0, -2.226], [-11.009, 2.724, -2.226], [-6.291, 5.448, -2.226], [-7.864, 2.724, -2.226], [-3.145, 5.448, -2.226], [-4.718, 2.724, -2.226], [0.0, 0.0, -2.226], [-1.573, 2.724, -2.226], [-9.436, 0.0, -0.334], [-11.009, 2.724, -0.334], [-6.291, 5.448, -0.334], [-7.864, 2.724, -0.334], [-3.145, 5.448, -0.334], [-4.718, 2.724, -0.334], [0.0, 0.0, -0.334], [-1.573, 2.724, -0.334], [-11.009, 4.54, 0.334], [-12.582, 1.816, 0.334], [-7.864, 4.54, 0.334], [-9.436, 1.816, 0.334], [-4.718, 4.54, 0.334], [-6.291, 1.816, 0.334], [-1.573, 4.54, 0.334], [-3.145, 1.816, 0.334], [-11.009, 4.54, 2.3], [-12.582, 1.816, 2.3], [-7.864, 4.54, 2.3], [-9.436, 1.816, 2.3], [-4.718, 4.54, 2.3], [-6.291, 1.816, 2.3], [-1.573, 4.54, 2.3], [-3.145, 1.816, 2.3], [-9.436, 0.0, 2.872], [-11.009, 2.724, 2.872], [-6.291, 5.448, 2.872], [-7.864, 2.724, 2.872], [-3.145, 5.448, 2.872], [-4.718, 2.724, 2.872], [0.0, 0.0, 2.872], [-1.573, 2.724, 2.872], [-9.441, 0.0, 4.776], [-11.004, 2.73, 4.769], [-6.29, 5.448, 4.77], [-7.871, 2.722, 4.77], [-3.146, 5.444, 4.759], [-4.721, 2.727, 4.765], [0.008, -0.001, 4.768], [-1.568, 2.728, 4.778], [-11.009, 4.538, 5.449], [-12.566, 1.813, 5.423], [-7.865, 4.538, 5.424], [-9.443, 1.815, 5.44], [-4.714, 4.542, 5.428], [-6.294, 1.82, 5.421], [-1.57, 4.556, 5.425], [-3.15, 1.809, 5.409], [-12.561, 1.813, 7.382], [-3.15, 1.803, 7.362], [-6.294, 1.825, 7.381], [-1.572, 4.568, 7.392], [-4.711, 4.542, 7.396], [-7.859, 4.534, 7.385], [-9.452, 1.811, 7.412], [-11.01, 4.539, 7.429], [-1.569, 2.726, 7.864], [-4.707, 2.718, 7.943], [-6.291, 0.008, 7.943], [-7.875, 2.718, 7.959], [-3.152, 0.007, 7.994], [0.003, 0.015, 8.0], [-11.017, 2.725, 8.014], [-9.42, -0.011, 7.982], [-1.566, 2.724, 9.699], [-4.675, 2.7, 9.834], [-6.283, 0.037, 9.824], [-7.902, 2.693, 9.853], [-3.164, 0.002, 9.945], [-0.003, 0.03, 9.934], [-11.032, 2.735, 9.951], [-9.38, 5.41, 9.88], [-10.983, 4.571, 10.586], [-6.283, 1.847, 10.524], [-3.078, 1.863, 10.559], [-4.771, 4.504, 10.543], [-1.573, 4.483, 10.496], [-9.451, 1.782, 10.575], [-7.786, 4.495, 10.584], [-0.08, 1.876, 10.626], [-6.242, 3.569, 12.48], [-1.65, 2.919, 12.524], [-10.218, 0.531, 13.084], [-6.114, 0.749, 13.307], [-1.753, 0.335, 13.368], [-12.07, 3.24, 14.268], [-3.941, 3.351, 14.122], [-8.36, 3.348, 14.324], [-12.222, 0.454, 15.21], [-8.232, 0.508, 15.214], [-3.906, 0.501, 15.229], [-1.758, 2.322, 15.715], [-6.07, 2.299, 15.754], [-10.239, 2.232, 16.172], [-10.22, 4.922, 17.027], [-6.11, 4.918, 16.828], [-1.746, 4.917, 16.844], [-8.018, 2.104, 17.834], [-3.909, 2.091, 17.643], [-12.443, 2.101, 17.859], [-8.161, 4.961, 19.895], [-3.845, 5.01, 19.869], [-12.266, 4.959, 19.976], [-5.986, 2.197, 20.83], [-1.781, 2.196, 20.911], [-10.21, 2.192, 20.909], [-5.994, 4.873, 21.716], [-1.795, 4.819, 21.878], [-10.197, 4.816, 21.931], [-8.091, 1.121, 22.515], [-3.891, 1.119, 22.488], [-12.288, 1.155, 22.532], [-8.005, 3.753, 23.372], [-3.971, 3.752, 23.347], [-12.309, 3.776, 23.512], [-5.98, 0.88, 24.424], [-1.842, 0.961, 24.459], [-10.158, 0.967, 24.464]]}}, {"contact_face": "(100)", "contact_strains_percent": [-2.5, -4.7], "area_angstrom2": 68.5, "formula": "Al32Bi30Ga40N72Pd17", "electron_barrier_eV": 1.07, "hole_barrier_eV": 3.12, "interface_energy_J_per_m2": 1.71, "rough_electron_barrier_at_the_opposite_face_eV": 2.79, "k_mesh": [6, 2, 1], "largest_force_eV_per_angstrom": 0.075, "relaxation_settled": true, "thickest_mixed_layer_angstrom": 0.0, "contact_atoms": 47, "contact_atoms_over_3.6_angstrom_from_the_semiconductors": 33, "structure_from_the_learned_potential": {"lattice_angstrom": [[0.0, 5.448, 0.0], [-12.582, 0.0, 0.0], [0.548, 1.424, 40.723]], "species": ["Bi", "Bi", "Bi", "Pd", "Pd", "Bi", "Bi", "Bi", "Pd", "Pd", "Pd", "N", "N", "N", "N", "N", "N", "N", "N", "Ga", "Ga", "Ga", "Ga", "Ga", "Ga", "Ga", "Ga", "N", "N", "N", "N", "N", "N", "N", "N", "Al", "Al", "Al", "Al", "Al", "Al", "Al", "Al", "N", "N", "N", "N", "N", "N", "N", "N", "Ga", "Ga", "Ga", "Ga", "Ga", "Ga", "Ga", "Ga", "N", "N", "N", "N", "N", "N", "N", "N", "Al", "Al", "Al", "Al", "Al", "Al", "Al", "Al", "N", "N", "N", "N", "N", "N", "N", "N", "Ga", "Ga", "Ga", "Ga", "Ga", "Ga", "Ga", "Ga", "N", "N", "N", "N", "N", "N", "N", "N", "Al", "Al", "Al", "Al", "Al", "Al", "Al", "Al", "N", "N", "N", "N", "N", "N", "N", "N", "Ga", "Ga", "Ga", "Ga", "Ga", "Ga", "Ga", "Ga", "N", "N", "N", "N", "N", "N", "N", "N", "Al", "Al", "Al", "Al", "Al", "Al", "Al", "Al", "N", "N", "N", "Ga", "N", "N", "N", "N", "N", "Ga", "Ga", "Ga", "Ga", "Ga", "Ga", "Ga", "Bi", "Bi", "Bi", "Bi", "Bi", "Bi", "Pd", "Pd", "Pd", "Pd", "Pd", "Pd", "Bi", "Bi", "Bi", "Bi", "Bi", "Bi", "Bi", "Bi", "Bi", "Bi", "Bi", "Bi", "Pd", "Pd", "Pd", "Pd", "Pd", "Pd", "Bi", "Bi", "Bi", "Bi", "Bi", "Bi"], "cartesian_positions_angstrom": [[-2.479, 2.706, -14.914], [-10.102, 2.711, -14.913], [-6.288, 2.556, -14.477], [-4.236, 2.683, -12.698], [-8.341, 2.687, -12.695], [-9.083, 5.405, -12.689], [-0.003, 0.018, -12.701], [-3.489, 5.404, -12.687], [-6.29, 0.52, -12.641], [-11.212, 2.714, -12.518], [-1.375, 2.718, -12.515], [-4.694, 2.726, -10.552], [-7.89, 2.726, -10.55], [-6.291, 5.443, -10.523], [-9.425, 5.444, -10.476], [-0.001, 5.445, -10.476], [-3.159, 5.443, -10.473], [-11.03, 2.712, -10.429], [-1.555, 2.712, -10.426], [-6.291, 1.827, -9.962], [-7.825, 4.517, -9.874], [-4.758, 4.516, -9.874], [-3.159, 1.83, -9.856], [-9.425, 1.83, -9.856], [-10.997, 4.523, -9.846], [-1.586, 4.523, -9.843], [-0.001, 1.816, -9.804], [-6.291, 1.823, -7.93], [-7.862, 4.537, -7.899], [-4.72, 4.537, -7.899], [-11.008, 4.543, -7.884], [-1.574, 4.542, -7.883], [-9.433, 1.813, -7.886], [-3.149, 1.813, -7.885], [0.0, 1.806, -7.851], [-6.291, 0.013, -7.345], [-7.852, 2.721, -7.335], [-4.73, 2.722, -7.334], [-11.002, 2.72, -7.312], [-1.58, 2.72, -7.311], [-9.428, 5.447, -7.322], [-3.154, 5.447, -7.322], [-0.0, 5.442, -7.3], [-9.435, -0.001, -5.426], [-11.007, 2.724, -5.418], [-6.292, 5.452, -5.438], [-7.862, 2.725, -5.432], [-3.149, 5.447, -5.425], [-4.722, 2.724, -5.431], [-0.001, -0.004, -5.412], [-1.577, 2.724, -5.418], [-11.005, 4.54, -4.758], [-12.582, 1.817, -4.761], [-7.86, 4.54, -4.768], [-9.431, 1.816, -4.764], [-4.724, 4.54, -4.767], [-6.292, 1.816, -4.766], [-1.578, 4.54, -4.758], [-3.152, 1.816, -4.764], [-11.009, 4.54, -2.798], [-12.582, 1.816, -2.798], [-7.864, 4.54, -2.798], [-9.436, 1.816, -2.798], [-4.718, 4.54, -2.798], [-6.291, 1.816, -2.798], [-1.573, 4.54, -2.798], [-3.145, 1.816, -2.798], [-9.436, 0.0, -2.226], [-11.009, 2.724, -2.226], [-6.291, 5.448, -2.226], [-7.864, 2.724, -2.226], [-3.145, 5.448, -2.226], [-4.718, 2.724, -2.226], [0.0, 0.0, -2.226], [-1.573, 2.724, -2.226], [-9.436, 0.0, -0.334], [-11.009, 2.724, -0.334], [-6.291, 5.448, -0.334], [-7.864, 2.724, -0.334], [-3.145, 5.448, -0.334], [-4.718, 2.724, -0.334], [0.0, 0.0, -0.334], [-1.573, 2.724, -0.334], [-11.009, 4.54, 0.334], [-12.582, 1.816, 0.334], [-7.864, 4.54, 0.334], [-9.436, 1.816, 0.334], [-4.718, 4.54, 0.334], [-6.291, 1.816, 0.334], [-1.573, 4.54, 0.334], [-3.145, 1.816, 0.334], [-11.009, 4.54, 2.3], [-12.582, 1.816, 2.3], [-7.864, 4.54, 2.3], [-9.436, 1.816, 2.3], [-4.718, 4.54, 2.3], [-6.291, 1.816, 2.3], [-1.573, 4.54, 2.3], [-3.145, 1.816, 2.3], [-9.436, 0.0, 2.872], [-11.009, 2.724, 2.872], [-6.291, 5.448, 2.872], [-7.864, 2.724, 2.872], [-3.145, 5.448, 2.872], [-4.718, 2.724, 2.872], [0.0, 0.0, 2.872], [-1.573, 2.724, 2.872], [-9.432, 0.004, 4.782], [-11.0, 2.724, 4.776], [-6.297, 5.451, 4.781], [-7.865, 2.723, 4.788], [-3.152, 5.448, 4.773], [-4.729, 2.725, 4.776], [0.004, -0.0, 4.773], [-1.574, 2.726, 4.775], [-11.002, 4.54, 5.415], [-12.574, 1.819, 5.4], [-7.864, 4.54, 5.432], [-9.433, 1.814, 5.436], [-4.727, 4.54, 5.416], [-6.295, 1.814, 5.435], [-1.574, 4.548, 5.4], [-3.154, 1.819, 5.4], [-12.573, 1.823, 7.377], [-3.153, 1.823, 7.378], [-11.002, 4.539, 7.399], [-4.725, 4.539, 7.4], [-7.864, 4.534, 7.427], [-1.572, 4.558, 7.388], [-6.291, 1.808, 7.441], [-9.436, 1.808, 7.439], [-1.572, 2.727, 7.873], [-3.16, 0.013, 7.909], [-12.567, 0.013, 7.91], [-4.711, 2.731, 7.95], [-11.017, 2.732, 7.95], [-7.864, 2.724, 7.972], [-9.437, 5.431, 7.975], [-6.29, 5.431, 7.975], [-1.574, 2.742, 9.768], [-12.574, 0.019, 9.831], [-3.157, 0.02, 9.831], [-1.574, 4.554, 10.303], [-4.697, 2.736, 9.878], [-11.034, 2.736, 9.879], [-9.447, 5.41, 9.912], [-6.282, 5.41, 9.912], [-7.865, 2.719, 9.914], [-9.459, 1.797, 10.465], [-6.272, 1.796, 10.469], [-3.119, 1.83, 10.505], [-0.031, 1.829, 10.508], [-11.044, 4.544, 10.602], [-4.686, 4.543, 10.6], [-7.865, 4.532, 10.624], [-1.579, 1.934, 12.924], [-9.904, 2.032, 13.199], [-5.825, 2.035, 13.202], [-3.789, 4.661, 13.435], [-11.94, 4.654, 13.439], [-7.865, 4.679, 13.559], [-7.869, 2.254, 15.098], [-3.681, 2.239, 15.011], [-12.049, 2.225, 15.002], [-1.576, 0.243, 15.218], [-5.764, 0.196, 15.305], [-9.968, 0.192, 15.306], [-5.741, 3.202, 16.714], [-10.005, 3.202, 16.714], [-1.569, 3.204, 16.593], [-7.871, 0.43, 17.296], [-12.104, 0.44, 17.211], [-3.635, 0.436, 17.206], [-7.873, 2.898, 19.577], [-12.045, 2.914, 19.632], [-3.618, 2.898, 19.567], [-9.967, 0.248, 20.432], [-1.545, 0.25, 20.434], [-5.736, 0.22, 20.423], [-9.934, 3.111, 21.55], [-1.572, 3.115, 21.556], [-5.745, 3.008, 21.46], [-7.866, 1.263, 22.072], [-12.044, 1.28, 22.085], [-3.633, 1.267, 22.089], [-7.77, 4.11, 23.05], [-12.042, 4.122, 23.121], [-3.736, 4.112, 23.061], [-9.926, 1.467, 24.04], [-1.569, 1.465, 24.043], [-5.755, 1.462, 24.042]]}, "structure_relaxed_in_r2scan": {"lattice_angstrom": [[0.0, 5.448, 0.0], [-12.582, 0.0, 0.0], [0.575, 1.583, 40.748]], "species": ["Bi", "Bi", "Bi", "Pd", "Pd", "Bi", "Bi", "Bi", "Pd", "Pd", "Pd", "N", "N", "N", "N", "N", "N", "N", "N", "Ga", "Ga", "Ga", "Ga", "Ga", "Ga", "Ga", "Ga", "N", "N", "N", "N", "N", "N", "N", "N", "Al", "Al", "Al", "Al", "Al", "Al", "Al", "Al", "N", "N", "N", "N", "N", "N", "N", "N", "Ga", "Ga", "Ga", "Ga", "Ga", "Ga", "Ga", "Ga", "N", "N", "N", "N", "N", "N", "N", "N", "Al", "Al", "Al", "Al", "Al", "Al", "Al", "Al", "N", "N", "N", "N", "N", "N", "N", "N", "Ga", "Ga", "Ga", "Ga", "Ga", "Ga", "Ga", "Ga", "N", "N", "N", "N", "N", "N", "N", "N", "Al", "Al", "Al", "Al", "Al", "Al", "Al", "Al", "N", "N", "N", "N", "N", "N", "N", "N", "Ga", "Ga", "Ga", "Ga", "Ga", "Ga", "Ga", "Ga", "N", "N", "N", "N", "N", "N", "N", "N", "Al", "Al", "Al", "Al", "Al", "Al", "Al", "Al", "N", "N", "N", "Ga", "N", "N", "N", "N", "N", "Ga", "Ga", "Ga", "Ga", "Ga", "Ga", "Ga", "Bi", "Bi", "Bi", "Bi", "Bi", "Bi", "Pd", "Pd", "Pd", "Pd", "Pd", "Pd", "Bi", "Bi", "Bi", "Bi", "Bi", "Bi", "Bi", "Bi", "Bi", "Bi", "Bi", "Bi", "Pd", "Pd", "Pd", "Pd", "Pd", "Pd", "Bi", "Bi", "Bi", "Bi", "Bi", "Bi"], "cartesian_positions_angstrom": [[-2.535, 2.595, -14.908], [-10.049, 2.604, -14.915], [-6.291, 2.419, -14.542], [-4.269, 2.617, -12.684], [-8.31, 2.617, -12.687], [-9.079, 5.322, -12.67], [0.001, 0.231, -12.699], [-3.502, 5.32, -12.668], [-6.288, 0.52, -12.593], [-11.191, 2.712, -12.53], [-1.392, 2.717, -12.526], [-4.696, 2.734, -10.53], [-7.886, 2.734, -10.532], [-6.291, 5.443, -10.483], [-9.417, 5.443, -10.472], [0.0, 5.479, -10.479], [-3.164, 5.443, -10.469], [-11.027, 2.729, -10.422], [-1.554, 2.729, -10.42], [-6.291, 1.83, -9.95], [-7.825, 4.517, -9.849], [-4.757, 4.517, -9.848], [-3.155, 1.839, -9.863], [-9.426, 1.839, -9.865], [-11.003, 4.536, -9.849], [-1.579, 4.537, -9.847], [0.0, 1.841, -9.791], [-6.291, 1.825, -7.917], [-7.863, 4.538, -7.879], [-4.719, 4.539, -7.878], [-11.011, 4.549, -7.881], [-1.571, 4.55, -7.88], [-9.434, 1.815, -7.884], [-3.147, 1.815, -7.883], [0.0, 1.814, -7.839], [-6.291, 0.014, -7.336], [-7.854, 2.721, -7.328], [-4.728, 2.721, -7.328], [-11.001, 2.726, -7.312], [-1.58, 2.726, -7.312], [-9.43, 5.452, -7.318], [-3.151, 5.452, -7.317], [0.0, 5.449, -7.297], [-9.435, 0.001, -5.418], [-11.006, 2.727, -5.414], [-6.291, 5.453, -5.428], [-7.862, 2.724, -5.423], [-3.146, 5.449, -5.418], [-4.72, 2.724, -5.423], [0.0, -0.002, -5.406], [-1.576, 2.727, -5.414], [-11.005, 4.541, -4.76], [-12.582, 1.819, -4.765], [-7.86, 4.54, -4.77], [-9.432, 1.817, -4.765], [-4.722, 4.54, -4.77], [-6.291, 1.817, -4.767], [-1.576, 4.541, -4.76], [-3.15, 1.818, -4.765], [-11.009, 4.54, -2.798], [-12.582, 1.816, -2.798], [-7.864, 4.54, -2.798], [-9.436, 1.816, -2.798], [-4.718, 4.54, -2.798], [-6.291, 1.816, -2.798], [-1.573, 4.54, -2.798], [-3.145, 1.816, -2.798], [-9.436, 0.0, -2.226], [-11.009, 2.724, -2.226], [-6.291, 5.448, -2.226], [-7.864, 2.724, -2.226], [-3.145, 5.448, -2.226], [-4.718, 2.724, -2.226], [0.0, 0.0, -2.226], [-1.573, 2.724, -2.226], [-9.436, 0.0, -0.334], [-11.009, 2.724, -0.334], [-6.291, 5.448, -0.334], [-7.864, 2.724, -0.334], [-3.145, 5.448, -0.334], [-4.718, 2.724, -0.334], [0.0, 0.0, -0.334], [-1.573, 2.724, -0.334], [-11.009, 4.54, 0.334], [-12.582, 1.816, 0.334], [-7.864, 4.54, 0.334], [-9.436, 1.816, 0.334], [-4.718, 4.54, 0.334], [-6.291, 1.816, 0.334], [-1.573, 4.54, 0.334], [-3.145, 1.816, 0.334], [-11.009, 4.54, 2.3], [-12.582, 1.816, 2.3], [-7.864, 4.54, 2.3], [-9.436, 1.816, 2.3], [-4.718, 4.54, 2.3], [-6.291, 1.816, 2.3], [-1.573, 4.54, 2.3], [-3.145, 1.816, 2.3], [-9.436, 0.0, 2.872], [-11.009, 2.724, 2.872], [-6.291, 5.448, 2.872], [-7.864, 2.724, 2.872], [-3.145, 5.448, 2.872], [-4.718, 2.724, 2.872], [0.0, 0.0, 2.872], [-1.573, 2.724, 2.872], [-9.43, -0.006, 4.78], [-10.997, 2.716, 4.772], [-6.296, 5.442, 4.78], [-7.863, 2.716, 4.786], [-3.153, 5.436, 4.766], [-4.729, 2.716, 4.773], [0.008, -0.012, 4.766], [-1.572, 2.714, 4.77], [-11.0, 4.53, 5.424], [-12.571, 1.806, 5.404], [-7.863, 4.53, 5.441], [-9.432, 1.804, 5.444], [-4.726, 4.53, 5.425], [-6.294, 1.804, 5.444], [-1.572, 4.538, 5.4], [-3.156, 1.806, 5.404], [-12.569, 1.796, 7.364], [-3.156, 1.796, 7.366], [-11.002, 4.52, 7.395], [-4.722, 4.519, 7.397], [-7.862, 4.519, 7.422], [-1.572, 4.536, 7.364], [-6.29, 1.792, 7.432], [-9.435, 1.792, 7.432], [-1.572, 2.705, 7.87], [-3.15, -0.015, 7.93], [-12.574, -0.015, 7.93], [-4.708, 2.709, 7.97], [-11.018, 2.71, 7.968], [-7.862, 2.708, 7.992], [-9.438, 5.414, 7.995], [-6.287, 5.414, 7.996], [-1.571, 2.704, 9.73], [-12.582, -0.023, 9.834], [-3.14, -0.024, 9.836], [-1.57, 4.487, 10.387], [-4.688, 2.703, 9.881], [-11.038, 2.704, 9.878], [-9.448, 5.39, 9.913], [-6.276, 5.389, 9.914], [-7.862, 2.695, 9.912], [-9.459, 1.774, 10.498], [-6.267, 1.772, 10.507], [-3.099, 1.788, 10.513], [-0.044, 1.788, 10.517], [-11.046, 4.512, 10.623], [-4.677, 4.512, 10.623], [-7.862, 4.51, 10.65], [-1.574, 2.15, 12.878], [-9.9, 2.081, 13.214], [-5.839, 2.088, 13.224], [-3.847, 4.76, 13.446], [-11.904, 4.75, 13.443], [-7.871, 4.761, 13.572], [-7.875, 2.353, 15.113], [-3.687, 2.353, 15.008], [-12.048, 2.33, 14.998], [-1.589, 0.389, 15.158], [-5.778, 0.278, 15.355], [-9.966, 0.273, 15.345], [-5.749, 3.273, 16.737], [-10.006, 3.271, 16.722], [-1.57, 3.353, 16.55], [-7.88, 0.554, 17.317], [-12.126, 0.576, 17.209], [-3.62, 0.586, 17.212], [-7.859, 2.977, 19.509], [-12.07, 2.96, 19.565], [-3.623, 2.992, 19.522], [-9.982, 0.272, 20.478], [-1.576, 0.28, 20.484], [-5.727, 0.26, 20.476], [-9.957, 3.098, 21.484], [-1.565, 3.11, 21.505], [-5.744, 3.014, 21.421], [-7.88, 1.325, 22.09], [-12.056, 1.321, 22.063], [-3.636, 1.325, 22.146], [-7.803, 4.145, 22.982], [-12.034, 4.167, 23.085], [-3.714, 4.142, 23.028], [-9.953, 1.539, 24.038], [-1.545, 1.531, 24.053], [-5.772, 1.573, 24.03]]}}], "notes_on_the_results": {"notes": ["the search could add or remove atoms at the chemical potentials given, as if from a reservoir, and the interface energy includes what that gained; had the two crystals been their only source, with pure elements left over or the alloy's proportions shifted, the same cells would give 1.72 J/m², or less if those elements reacted in turn"]}, "run_times": ["structure search with the learned potential PET-MAD, 2 runs (191 to 193 atoms): 1,123 to 1,153 s each on 16 vCPUs (AMD EPYC).", "r²SCAN relaxation in our DFT code, 2 runs (191 to 193 atoms): 1,052 to 1,296 s each on 16 vCPUs (Intel Xeon).", "r²SCAN single point in our DFT code (193 atoms): 1,980 s on 16 vCPUs (Intel Xeon).", "r²SCAN single point in our DFT code (191 atoms): 492 s on 16 vCPUs (Intel Xeon)."]}